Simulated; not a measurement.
{"formula": "VRhSn", "space_group": "F-43m", "property": "Raman spectrum", "method": {"name": "harmonic modes at Γ, from force constants, Born charges and Raman tensors by perturbation theory in r²SCAN, with Placzek's formula for a powder's areas at 532 nm and 300 K, off resonance", "program": "The DFT code, with our own scripts for the modes, their symmetries and their areas", "known_error": "In our tests on 40 insulators, half of 110 measured Raman lines were met within 1.4%, and nine in ten within 7%; the line of largest area was the one that is measured strongest in 8 of 10 crystals (whose spectra we took from memory), and no efficiency was set against a measured one."}, "notes": ["Strongest means of largest area. Widths aren't calculated, and a narrow line may stand taller.", "Stability away from Γ wasn't calculated.", "The values leave out spin–orbit coupling.", "The remaining notes are on the crystal's structure and ground state.", "In an intermetallic compound, boride, carbide or silicide of a transition metal, the gap in r²SCAN can be too wide as well as too narrow."], "caution": "Some of these results are doubtful; see the notes after them.", "values": {"lines_allowed_by_symmetry": 2, "strongest_line_cm-1": 199, "strongest_line_percent_of_area": 96, "strongest_line_efficiency_1e-9_per_cm_per_sr": 38000, "total_efficiency_1e-9_per_cm_per_sr": 40000, "lines": [{"frequency_cm-1": 199, "symmetry": "T2", "area_percent_of_strongest": 100, "kinetic_energy_and_motion": "V 69%, Sn 31%"}, {"frequency_cm-1": 227, "symmetry": "T2", "area_percent_of_strongest": 5, "kinetic_energy_and_motion": "Rh 62%, Sn 26%"}], "optical_modes_by_where_symmetry_allows_them": {"Raman and infrared": "2T2"}, "mean_electronic_permittivity": 29.81}, "structure": {"cell": {"a": 6.015}, "sites": [["V", "4a", 0, 0, 0], ["Rh", "4c", 0.25, 0.25, 0.25], ["Sn", "4b", 0.5, 0.5, 0.5]], "relaxed_in": "r²SCAN", "starting_structure": "a calculated one from the Open Quantum Materials Database"}, "ground_state": {"method": "r²SCAN", "program": "dft", "energy_above_hull_meV_per_atom": 69, "magnetic_order": "none"}, "notes_on_the_results": {"notes": ["With a least direct gap of only 1.08 eV in r²SCAN, the Raman strengths are rough, and in our test a gap of 1.2 eV gave ZnO the wrong strongest line. They grow fast as a gap narrows, so any error in the gap shows in them, and a laser of 2.33 eV that is near the real gap, or above it, gives other strengths, by resonance.", "Polar modes are given at their transverse frequencies, with only the Raman area that is scattered within about 15 cm⁻¹ of those. Their longitudinal and oblique waves scatter at other frequencies, up to 270 cm⁻¹, and are left out of the lines, the total and the shares."]}, "run_times": {"this_property": ["r²SCAN DFPT Γ-point phonons, permittivity and Born charges with their ground state (3 atoms, 432 k-points, 12×12×12 k-mesh for the density and further k-points of its own for the field's response): 31 s on 4 vCPUs (Intel Xeon).", "r²SCAN DFPT Raman tensors and χ⁽²⁾ with their ground state (3 atoms, 6×6×6 k-mesh, 10×10×10 k-mesh for the density and further k-points of its own for the field's response): 58 s on 16 vCPUs (Intel Xeon).", "Together these used 18 vCPU-minutes."]}}